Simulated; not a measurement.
{"formula": "TiRhIr2Al4", "space_group": "R-3m", "property": "Mössbauer parameters", "of": {"nucleus": "193Ir"}, "method": {"name": "r²SCAN", "program": "dft", "known_error": "These runs use the DFT code's usual PAW data, as the ground state did."}, "notes": ["The hyperfine field rests on the calculated magnetic order, leaves out its orbital and dipolar parts, which can be as large, and isn't given as a value. It has hardly been tested at this nucleus, and may be several times off.", "Spin–orbit coupling is left out, which can move the gradients at and beside Ir. In our tests it moved some heavy elements' by next to nothing, and Bi's in Bi₂Se₃ by over half.", "The gradients are those of the magnetic state, whose order, uneven filling of the orbitals or slight distortion can give a site a gradient or an asymmetry that the structure's symmetry forbids.", "The remaining notes are on the crystal's structure and ground state.", "r²SCAN can give a metal moments that are too large, or that the real one lacks, and can choose the wrong order."], "caution": "The crystal's structure or ground state is in some doubt; see the notes after the results.", "values": {"sites": {"Ir": {"isomer_shift_mm_per_s": 0.16, "quadrupole_splitting_mm_per_s": 0.28, "Vzz_1e21_V_per_m2": 1.75, "asymmetry": 0.52, "Vzz_axis": "at 58° to its shortest bond (to Al)", "contact_hyperfine_field_T": null}}}, "structure": {"cell": {"a": 4.274, "c": 21.148}, "sites": [["Ti", "3a", 0, 0, 0], ["Rh", "3b", 0, 0, 0.5], ["Ir", "6c", 0, 0, 0.2522], ["Al", "6c", 0, 0, 0.1294], ["Al", "6c", 0, 0, 0.3797]], "relaxed_in": "r²SCAN", "starting_structure": "a calculated one from the Alexandria database"}, "ground_state": {"method": "r²SCAN", "program": "dft", "energy_above_hull_meV_per_atom": 94, "magnetic_order": "antiferromagnetic", "kind_of_order_is_decided_in_this_method": false}, "notes_on_the_results": {"notes": ["The parameters are for atoms at rest. Velocities are for the γ ray of 73 keV. The splitting has the sign of eQVzz, for the ground level's tabulated quadrupole moment Q of +751 mb (Stone, IAEA, INDC(NDS)-0833, 2021).", "At Ir the calculation gives a contact hyperfine field of size 3.8 T.", "By Löwdin's projections in the DFT code, Ir's d orbitals hold 8.19 electrons, and dxy + dx²−y² − (dxz + dyz)/2 − dz² is −0.01, with z along the axis of Vzz. These counts move charge from anions to cations, so they compare only between sites with like neighbours, and to about 0.03 electron. A positive imbalance makes Vzz more positive, but uneven p orbitals, which aren't counted, often outweigh it.", "The isomer shift is against Ir metal, from the density at the nucleus by a straight line that is fitted to the measured shifts of 7 sites. So few sites make the known error itself unsure, and five of them are complex ions, which we calculated in salts of our own choice.", "The remaining notes are on the crystal's structure and ground state.", "The magnetic order is undecided, since the lowest states are too close to rank with confidence.", "In its magnetic order, a distortion strains the crystal by up to 1.2% and shifts atoms by up to 0.02 Å, which is averaged out in the structure that is given."]}, "run_times": {"this_property": ["r²SCAN single point with electric field gradients (16 atoms, 864 k-points, spin-polarised): 1.8 min on 16 vCPUs (Intel Xeon).", "r²SCAN single point with electric field gradients on a coarser k-mesh as a check (16 atoms, 384 k-points, spin-polarised): 51 s on 16 vCPUs (Intel Xeon).", "r²SCAN single point (16 atoms, 432 k-points, spin-polarised): 90 s on 16 vCPUs (Intel Xeon).", "Together these used 66 vCPU-minutes."]}}